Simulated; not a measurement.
{"formula": "Ni0.917Cu0.083Nb2O6", "space_group": "Pbcn", "property": "random alloy", "of": {"alloy": "Ni1-xCuxNb2O6", "x": 0.083}, "method": {"name": "r²SCAN+U (U = 2.4 eV on Ni) on a special quasirandom cell of 108 atoms, at 0 K and without the entropy of mixing; the gap is HSE06's without spin–orbit coupling, from that cell's highest filled level to its lowest empty one", "program": "The DFT code, and icet 4.0 for the arrangement", "known_error": "In our tests on 44 magnetic insulators of 3d metals, HSE06 missed the measured gap, mostly an edge of absorption, by 0.7 eV on average, and was usually too wide."}, "notes": ["The gap is that of one small arrangement, whose outermost levels may lie on a few atoms, so it can differ in a larger cell.", "In our tests two codes' mixing energies differed by up to 1.3 meV per atom, which here would be 0.15 eV in the interaction parameter.", "r²SCAN+U can choose the wrong magnetic order for an end member, or give one to a crystal that really has none.", "The cell holds a single Cu atom, so it shows an isolated impurity and no clusters.", "The distances are means over each shared site's 6 nearest atoms.", "r²SCAN binds monovalent Cu in oxides too weakly against divalent Cu and the metal, by about 0.1 eV for each Cu atom in our test against measurement. So it makes Cu₂O unstable against CuO and Cu, though the real one is stable."], "structure": {"cell": {"a": 14.089, "b": 5.706, "c": 5.018}, "sites": [[{"Ni": 0.917, "Cu": 0.083}, "4c", 0, 0.1546, 0.25], ["Nb", "8d", 0.1589, 0.3176, 0.7473], ["O", "8d", 0.0785, 0.1167, 0.9133], ["O", "8d", 0.0947, 0.3928, 0.4231], ["O", "8d", 0.2443, 0.3766, 0.0772]], "relaxed_in": "r²SCAN+U", "starting_structure": "one between the relaxed NiNb2O6 and CuNb2O6, both begun in the structure of NiNb2O6, which is a measured one from the Crystallography Open Database"}, "values": {"band_gap_eV": 3.5, "mixing_energy_meV_per_atom": 0.7, "interaction_parameter_eV_per_shared_site": 0.078, "formation_energy_eV_per_atom": -2.638, "net_spin_moment_μB_per_atom": 0.21, "mean_sizes_of_spin_moments_in_atomic_spheres_μB": {"Ni": 1.7, "Cu": 0.72}, "density_g_per_cm3": 5.61, "volume_Å3_per_atom": 11.21, "volume_above_vegards_law_percent": 0.0, "mean_nearest_neighbour_distances_Å": {"Ni–O": 2.07, "Cu–O": 2.07}}, "ground_state": {"method": "r²SCAN+U", "program": "dft", "energy_above_hull_meV_per_atom": 1}, "notes_on_the_results": {"notes": ["By a learned potential, CuNb2O6 would distort in this structure and gain 9 meV per atom. Its energy and volume leave that out, while the alloy's cell was free to distort, so the mixing energy may be too low, and the departure from Vegard's law may be the distortion's.", "The cell's spins were started in the ferromagnetic order that was found for NiNb2O6, but any on Cu as they lie in CuNb2O6. No other start was tried, so a lower state may exist, and a real alloy's spins may be disordered. The mixing energy is taken from each end member's own lowest state, which for CuNb2O6 is ferromagnetic.", "The structure is the supercell's average, in NiNb2O6's symmetry, and the atoms lie up to 0.08 Å from its sites. A learned potential took the relaxation's first steps, and DFT finished it.", "The formation energy is relative to Ni's fitted energy, fcc Cu, bcc Nb and O₂'s fitted energy."]}, "run_times": {"this_property": ["The learned potential PET-OMat, first guess at the structure, which DFT may not use (36 atoms): 10 s on 4 vCPUs (AMD EPYC).", "r²SCAN+U single point, 5 runs (36 atoms, 24 k-points): from 15 s (light settings) to 40 s (spin-polarised, light settings) on 4 vCPUs (AMD EPYC), summing to 2.5 min.", "r²SCAN+U single point, 14 runs (spin-polarised): from 11 s (36 atoms, 24 k-points, light settings) to 77 s (36 atoms, 100 k-points) on 16 vCPUs, summing to 7.5 min.", "r²SCAN+U relaxation (36 atoms, 24 k-points, spin-polarised, 6 steps): 28 s on 16 vCPUs (Intel Xeon).", "r²SCAN+U single point with band energies (36 atoms, 100 k-points, bands at 49 k-points, spin-polarised): 2.1 min on 16 vCPUs (AMD EPYC).", "r²SCAN+U single point with band energies (36 atoms, 100 k-points, bands at 18 k-points, spin-polarised): 4 s on one H100 GPU.", "The learned potential PET-MAD, first guess at the structure, which DFT may not use (36 atoms): 11 s on 4 vCPUs (Intel Xeon).", "r²SCAN single point, 2 runs (36 atoms): 47 s (50 k-points, light settings) and 68 s (24 k-points, spin-polarised) on 4 vCPUs (Intel Xeon).", "r²SCAN single point, 19 runs (spin-polarised): from 8 s (36 atoms, 48 k-points, light settings) to 92 s (72 atoms, 30 k-points, light settings) on 16 vCPUs, summing to 14 min.", "r²SCAN relaxation (36 atoms, 50 k-points, spin-polarised, 7 steps): 21 s on 16 vCPUs (AMD EPYC).", "r²SCAN single point with band energies, 2 runs (36 atoms, 100 k-points, spin-polarised): 33 s (bands at 86 k-points) and 48 s (bands at 11 k-points) on 16 vCPUs.", "The learned potential PET-OMat, relaxations of the shaken end members, with the choice of their supercell (108 atoms): 94 s on 4 vCPUs (Intel Xeon).", "icet and the learned potential PET-OMat, search for a special quasirandom structure, and its relaxation to start DFT from (108 atoms): 53 s on 4 vCPUs (AMD EPYC).", "r²SCAN+U relaxation (108 atoms, 24 k-points, spin-polarised, 6 steps): 12 min on 16 vCPUs (Intel Xeon).", "r²SCAN+U single point (108 atoms, 40 k-points, spin-polarised): 9.6 min on 16 vCPUs (Intel Xeon).", "r²SCAN+U single point with band energies, 3 runs (108 atoms, 40 k-points, spin-polarised): from 18 min (bands at 29 k-points) to 20 min (bands at 54 k-points) on 16 vCPUs (Intel Xeon), summing to 58 min.", "HSE06 single point with band energies (108 atoms, 4 k-points, bands at 1 k-point, spin-polarised): 4.7 min on 32 vCPUs (Intel Xeon).", "Together these used 31 vCPU-hours and 4 s of an H100.", "Its runs, timed or not, include those on its pure end members."]}}